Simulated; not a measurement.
{"formula": "Pb3PuO6", "space_group": "R-3", "property": "magnetic ordering temperature, exchange couplings and magnons", "method": {"name": "r²SCAN+U (U = 1 eV on Pu) fit to collinear orders' energies, with a classical Monte Carlo", "program": "The DFT code and UppASD 6.0.2", "known_error": "Our tests had too few crystals with such spins to give its error."}, "notes": ["These values belong to the calculated collinear order, which may well not be the real one, and another order would have others.", "The couplings are from the energies of collinear orders, with the relaxed crystal held. 10 runs were made, in cells of up to 40 atoms. The k-meshes have 16 to 32 points.", "The Curie–Weiss temperature is much rougher than an ordering temperature, and can have the wrong sign where couplings compete.", "With a U the couplings and magnons may still be too strong. Classical spins order too low, which can hide that in the temperature.", "An element's sites are numbered as they come in the structure.", "The remaining notes are on the crystal's structure and ground state.", "With spin–orbit coupling a gap in r²SCAN+U is usually too narrow, so it needn't be nearer the real one than the gap without.", "r²SCAN+U can choose the wrong magnetic order, or give one to a crystal that really has none."], "caution": "The crystal's structure or ground state is in some doubt; see the notes after the results.", "values": {"curie_temperature_K": null}, "structure": {"cell": {"a": 10.035, "c": 11.851}, "sites": [["Pb", "18f", 0.0125, 0.251, 0.2415], ["Pu", "3a", 0, 0, 0], ["Pu", "3b", 0, 0, 0.5], ["O", "18f", 0.0631, 0.193, 0.8904], ["O", "18f", -0.0995, 0.0901, 0.402]], "relaxed_in": "r²SCAN+U (U = 1 eV on Pu)", "starting_structure": "a calculated one from the Alexandria database"}, "ground_state": {"method": "r²SCAN+U", "program": "dft", "energy_above_hull_meV_per_atom": 115, "magnetic_order": "ferromagnetic", "kind_of_order_is_decided_in_this_method": false}, "notes_on_the_results": {"notes": ["Because of the f moments of Pu, none of the figures below is given as a value.", "They are fitted to E = −Σ J e·e over pairs of unit vectors, so a positive J favours parallel spins. There are 4 couplings, out to 7.0 Å, which take in those of longer bonds. The fit misses the energies by 0.01 meV per spin, where those energies span 1.7 meV per spin. The spins are Pu2 1.3 and Pu1 2.7 μB, as their shares of the net moment when all are parallel. Spin–orbit coupling is left out, and the functional describes the f moments of Pu badly, so what follows may be far from the truth.", "The chief couplings in meV, each with the first atom's number of such neighbours: Pu2–Pu1 +0.11 (2 at 5.93 Å), +0.22 (6 at 6.12 Å); Pu2–Pu2 +0.07 (6 at 7.01 Å); Pu1–Pu1 +0.25 (6 at 7.01 Å).", "All of one atom's couplings add up to: Pu2 +1.94, Pu1 +3.04 meV.", "In the model this order is stable against every small turn, so no spiral, canting or other order lies lower.", "In a classical Monte Carlo (UppASD) it orders at 7.9 K, against 10 K in mean field. The Curie–Weiss temperature is +9.6 K for these classical spins.", "Magnons, by UppASD's linear spin-wave theory without anisotropy: their band is 3.7 meV wide, and the stiffness D of ħω = Dq² is 17 meV Å², the geometric mean of three principal values that run from 14 to 19. That is an exchange stiffness A of 0.08 pJ/m.", "With the same couplings, quantum spins that all had one S would have mean-field and Curie–Weiss temperatures (S + 1)/S times as large as these classical ones. But the model's moments differ in size, and if the real spins do too, no such factor holds.", "The remaining notes are on the crystal's structure and ground state.", "The crystal's relaxation moved far from the starting structure.", "The ground state's moments on plutonium are the spins alone, without the orbital moments that spin–orbit coupling brings. The real moments on plutonium, and their order, may be quite different, or they may vanish.", "The magnetic order is undecided, since the lowest states are too close to rank with confidence."]}, "run_times": {"this_property": ["r²SCAN+U single point, 2 runs (20 atoms, 32 k-points, spin-polarised): 55 to 74 s each on 4 vCPUs (Intel Xeon).", "r²SCAN+U single point, 8 runs (40 atoms, spin-polarised): from 30 s (16 k-points) to 99 s (18 k-points) on 16 vCPUs, summing to 8.2 min.", "UppASD, classical Heisenberg Monte Carlo temperature scan with the model's ground state and spin waves (2 spins and 14 couplings per cell, supercells of some thousands of spins): 18 s on 16 vCPUs (AMD EPYC).", "Together these used 2.4 vCPU-hours."]}}